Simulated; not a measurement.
{"formula": "Ho4PdGa12", "space_group": "Im-3m", "property": "electron–phonon coupling and superconductivity", "method": {"name": "Harmonic phonons and their coupling to the electrons by linear response in r²SCAN, without spin–orbit coupling, and then the isotropic Eliashberg equations, with an assumed μ* of 0.13, the conventional value (arXiv:cond-mat/9604124), which we take at the phonons' root mean square energy", "program": "our DFT code", "known_error": "In our tests on 39 superconductors it gave 0.3 to 5.5 times the measured transition temperature, and typically 1.3 times, on 20 its λ was typically 1.5 times the value inferred from experiment, and a few metals that hardly superconduct, or don't, got transitions of up to 12 K, but no crystal in those tests has 4f moments."}, "notes": ["The mesh of phonons stands for a supercell 15 Å wide. The electrons' smearing of 0.4 eV, with which the phonons were calculated, can hide a weak charge-density wave. For the sums over the Fermi surface, the phonons and their coupling were interpolated onto a much denser mesh.", "The 4f moments of Ho, which would break the pairs and could remove any transition, are left out.", "A transition temperature of zero means that none was found down to 0.1 K.", "The remaining notes are on the crystal's structure and ground state.", "Ho is calculated as trivalent, with its 4f electrons held in the core, so their moment and levels are left out. Its PAW file is pslibrary's, regenerated with an added f projector that was set by agreement with VASP."], "structure": {"cell": {"a": 8.531}, "sites": [["Ho", "8c", 0.25, 0.25, 0.25], ["Pd", "2a", 0, 0, 0], ["Ga", "12d", 0.25, 0, 0.5], ["Ga", "12e", 0.2974, 0, 0]], "relaxed_in": "r²SCAN", "starting_structure": "a calculated one from the Materials Project"}, "values": {"electron_phonon_coupling_lambda": 0.3, "lambda_by_the_element_that_moves": {"Ho": 0.09, "Pd": 0.02, "Ga": 0.19}, "three_lowest_branches_share_of_lambda_percent": 15, "most_strongly_coupled_share_of_the_zone_that_gives_half_of_lambda_percent": 44, "superconducting_temperature_without_4f_moments_K": 0.0, "superconducting_temperature_at_other_mu_star_without_4f_moments_K": {"0.10": 0, "0.16": 0}, "superconducting_temperature_anisotropic_without_4f_moments_K": 0.0, "sommerfeld_coefficient_with_phonon_enhancement_mJ_per_K2_per_mol_of_formula_units": 11, "states_of_both_spins_at_fermi_level_per_eV_per_atom": 0.2, "plasma_energy_eV": 3.6, "root_mean_square_fermi_speed_1e6_m_per_s": 0.66, "coupling_weighted_logarithmic_mean_phonon_energy_meV": 13, "coupling_weighted_root_mean_square_phonon_energy_meV": 16, "lambda_times_mean_square_phonon_energy_meV2": 76, "phonon_energy_below_which_half_of_lambda_lies_meV": 14, "highest_phonon_energy_meV": 26}, "ground_state": {"method": "r²SCAN", "program": "our DFT code", "energy_above_hull_meV_per_atom": 0, "magnetic_order_without_4f_moments": "none"}, "notes_on_the_results": {"notes": ["With an eighth of the points on the mesh for the Fermi surface, λ comes out within 1%. The full mesh's density of states is within 3% of the converged one. The phonons' own mesh wasn't refined."]}, "run_times": {"this_property": ["Our DFT code, r²SCAN single point, 2 runs (17 atoms): 8 s (3×3×3 k-mesh) and 27 s (7×7×7 k-mesh) on 4 vCPUs (Intel Xeon).", "Our DFT code, r²SCAN relaxation (17 atoms, 5×5×5 k-mesh, 2 steps): 5 s on 16 vCPUs (AMD EPYC).", "Our DFT code, r²SCAN DFPT electron–phonon coupling with its ground state, Boltzmann resistivity and Eliashberg equations (17 atoms, 4×4×4 k-mesh, 2×2×2 q-mesh, 12×12×12 fine k- and q-mesh): 47 min on 60 vCPUs (Intel Xeon).", "Together these used 47 vCPU-hours."]}}